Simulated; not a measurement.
{"formula": "CrThS3", "space_group": "Pnma", "property": "Bader charges", "method": {"name": "r²SCAN, with Bader's analysis of the density", "program": "our DFT code", "known_error": "In our tests on over 100 crystals, our DFT code's and VASP's mean charges of an element differed by 0.01 e in the median, and by about 0.3 e at most, in perchlorates, where our DFT code's match a calculation with all the electrons."}, "notes": ["A Bader charge is not an oxidation state: in a salt it's usually smaller, and in an alloy it also counts how the atoms share the space.", "Our own script averages the atoms' charges, and gives any maximum of the density on a bond between two like atoms of a non-metal or metalloid to those atoms.", "The values leave out spin–orbit coupling.", "The remaining notes are on the crystal's structure and ground state.", "r²SCAN can choose the wrong magnetic order, or give one to a crystal that really has none."], "caution": "The crystal's structure or ground state is in some doubt; see the notes after the results.", "structure": {"cell": {"a": 7.478, "b": 8.921, "c": 6.239}, "sites": [["Cr", "4a", 0, 0, 0], ["Th", "4c", 0.1166, 0.25, 0.452], ["S", "4c", 0.4599, 0.25, 0.6352], ["S", "8d", 0.1673, 0.5567, 0.6757]], "relaxed_in": "r²SCAN", "starting_structure": "a calculated one from the Materials Project"}, "values": {"mean_charges_e": {"Cr": 1.21, "Th": 2.38, "S": -1.2}, "mean_basin_volumes_Å3": {"Cr": 11.1, "Th": 20.0, "S": 24.3}}, "ground_state": {"method": "r²SCAN", "program": "our DFT code", "energy_above_hull_meV_per_atom": 0, "magnetic_order": "antiferromagnetic"}, "notes_on_the_results": {"notes": ["The remaining notes are on the crystal's structure and ground state.", "In its magnetic order, a distortion shifts atoms by up to 0.03 Å, which is averaged out in the structure that is given.", "Without a U, the gap in r²SCAN of a compound with moments on an open d shell can be several times too narrow."]}, "run_times": {"this_property": ["Our DFT code, r²SCAN single point with Bader charges (40 atoms, 48 k-points, spin-polarised): 79 s on 16 vCPUs (AMD EPYC)."]}}